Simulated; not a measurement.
{"formula": "YScAl", "space_group": "Cmcm", "property": "orbital make-up of the electronic states", "method": {"name": "r²SCAN, with Löwdin's projections of the states", "program": "our DFT code", "known_error": "In our tests on 61 crystals, our DFT code and VASP agreed within 0.05 eV on a centre and 1 point on a share nine times in ten, but another choice of orbitals often changes a share by 10 to 60% of itself, and typically moves a centre by 0.1 eV, or by 0.3 for an early metal's d and 0.7 for a metal's p."}, "notes": ["Our DFT code projects the states on free atoms' orbitals, made orthogonal by Löwdin's method, and our own script averages over energy, so counts and shares are approximate.", "A shell's centre is the mean energy of the middle 80% of its filled states, over all its element's atoms, and its marks are the means around their 10% and 90% points. Its count includes its share of the bonds, so a formally empty shell has one too.", "Energies are from the Fermi level, and states are counted down to −17 eV. A shell may have gaps between its marks, so its centre is a mean and needn't be a level. Weight in a distant band can pull a mark far out, and the centre too.", "Densities of states are of both spins, and are converged to about 5%, except beside narrow peaks and in dips. Those at the Fermi level are averaged over about 0.1 eV, so beside a steep edge they take in its tail.", "The rest of the states lies in shells that aren't named, such as most elements' outer s, or in no orbital, as between the atoms. Most metals' empty p shells aren't projected on, so their neighbours' counts and shares take in part of that weight.", "The d shells of Y and Sc are wide enough to take in part of the neighbours' states, so their weight in the filled states and at the Fermi level can be too high."], "values": {"filled_shells": {"Y 4d": {"electrons_per_atom": 2.2, "centre_eV": -1.56, "lower_mark_eV": -4.5, "upper_mark_eV": -0.2}, "Sc 3d": {"electrons_per_atom": 1.8, "centre_eV": -0.93, "lower_mark_eV": -2.7, "upper_mark_eV": -0.2}, "Al 3p": {"electrons_per_atom": 2.4, "centre_eV": -1.86, "lower_mark_eV": -4.0, "upper_mark_eV": -0.5}}, "states_at_the_fermi_level_per_eV_per_atom": 0.81, "mean_states_per_eV_per_atom_in_ranges_from_the_fermi_level": {"−1.5 to 0 eV": 0.85, "−0.3 to 0 eV": 1.0, "0 to 0.3 eV": 0.64, "0 to 1.5 eV": 0.97}, "shares_at_the_fermi_level_percent": {"Sc 3d": 40, "Y 4d": 36, "Al 3p": 13, "the rest": 11}, "states_at_the_fermi_level_per_eV_per_atom_of_its_element": {"Y 4d": 0.88, "Sc 3d": 0.97, "Al 3p": 0.32}}, "structure": {"cell": {"a": 3.611, "b": 15.697, "c": 5.09}, "sites": [["Y", "4c", 0, 0.0774, 0.25], ["Sc", "4c", 0, 0.7665, 0.25], ["Al", "4c", 0, 0.41, 0.25]], "relaxed_in": "r²SCAN", "starting_structure": "a calculated one from the Alexandria database"}, "ground_state": {"method": "r²SCAN", "program": "our DFT code", "energy_above_hull_meV_per_atom": 37, "magnetic_order": "none"}, "notes_on_the_results": {"notes": ["Within 1.5 eV of the Fermi level the density of states, per eV and atom and averaged over about 0.1 eV, is highest (1.83) at +1.30 eV. Within 1.5 eV of the Fermi level it is lowest (0.56) at −1.35 eV."]}, "run_times": {"this_property": ["Our DFT code, r²SCAN single point with density of states (6 atoms, 700 k-points, 4,693-point k-mesh for the density of states): 20 s on 16 vCPUs (AMD EPYC)."]}}